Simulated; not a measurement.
{"step": "Al(CH3)2Cl* + ZrCl4* → Al(CH3)2Cl2* + ZrCl3*", "face": "D0₂₃-ZrAl₃(110)", "about": "Part of a network of reactions for the thermal atomic layer deposition of ZrAl3 on itself. The slab was cut from the crystal at rev-vdW-DF2's lattice (a = 4.007, c = 17.296 Å), and is 8.6 Å thick, with its lowest 57% of atoms held and Al outermost. In rev-vdW-DF2 it had the lowest surface energy of 26 endings of 5 low-index faces that aren't polar, each in its smallest cell, at chemical potentials midway between those of the film's equilibria with its two neighbouring solids. In rev-vdW-DF2's tests of this slab with Cl, CO and an adatom, a finer k-mesh than the energies' moved an energy of adsorption by up to 0.03 eV (1.9%), a wider cell (where the site was the same) by 0.01 eV (0.7%), and more held layers by 0.05 eV (3.6%), where the percentages are of those energies' mean size. The film is taken to be this form of the crystal, though it may grow in another, or be amorphous.", "method": "Plane-wave PAW DFT in our DFT code. rev-vdW-DF2 made the structures and vibrations, from starts that learned potentials proposed, and r²SCAN+rVV10, optB88-vdW and RPBE are single points on those structures. optB88-vdW is close kin to rev-vdW-DF2, so their agreement shows little, and RPBE has no dispersion, so it binds large fragments too weakly. A star marks what is adsorbed. Each fragment is alone in its cell on a clean face, where a film that grows is crowded and rough. Energies are electronic, with no zero-point energy unless they say so. The slab is Al66Zr18, with its lowest 48 atoms held, in a cell of 1.47 nm² by 27.5 Å, with a dipole correction. Its k-mesh is 2×2 shifted for structures and 3×3 shifted for energies, which are extrapolated from a Gaussian smearing of 0.2 eV. Each energy had a search for lower electronic states. rev-vdW-DF2's also tested for a magnet, and the other methods have spin only where it found one. Wavenumbers are with the slab held still, so by the reduced mass the stretch of a bond to one of its atoms is too low, by up to about half where that atom is much the lighter. Reactants and products are each at their lowest found, and apart, from runs that aren't among those timed here. For a metal complex that any cycle doses, a whole silane, H2, O2, O3 and N2O, that is only among the forms in which it lands from the gas. Atoms count as bonded within 1.22 times the sum of their covalent radii plus 0.1 Å, and hollows of different stacking aren't told apart.", "search": "The learned potential PET-MAD began 18 scans and 40 guesses with the bonds half made, and refined the lowest, which it also tried at 24 other places. Another learned potential climbed from 32 copies of the lowest tops. DFT tried 2 of the lowest paths, and a lower one may exist. Moves between sites and conformers are taken to be faster than the step. One calculator jumped between all these structures, which is the likely cause of any warning on its trajectory's energy.", "known_errors": ["Against 15 barriers of small molecules on Ru, Rh, Ir and NiAl, derived from measurements (three are those of functionals that match molecular beams, one of them RPBE), the mean absolute error was 0.41 eV (46% of the mean size) in rev-vdW-DF2, 0.50 (55%) in r²SCAN+rVV10, 0.35 (39%) in optB88-vdW and 0.16 (18%) in RPBE. On average rev-vdW-DF2 put the 7 from the gas 0.56 eV (77%) too low, the 5 splittings on the surface 0.29 eV (31%) too low and the 3 recombinations 0.28 eV (22%) too high. In rev-vdW-DF2, 29 differences between them of over 0.2 eV (0.87 on average) were 58% off, and 86% had the right sign. So rev-vdW-DF2 missed our pass mark (0.2 eV and 25%, with differences under 50% off and 85% right in sign). RPBE met it. Trends between faces are barely tested. No measured case had a halogen, a precursor or a large ligand, or was on Mo or a silicide.", "In all 26 whole reactions that were checked against tabulated enthalpies (of metal halides, carbonyls and RuO₄), all four methods put the way from the gaseous precursor to the film too far uphill, by a mean 1.6 to 1.9 eV a molecule (47% to 57% of the mean size). Their spread doesn't show this error, and how it's shared among the steps is unknown.", "A random 162 steps were searched again on PET-MAD alone, about three times as hard and from another seed. In rev-vdW-DF2 its top was over 0.1 eV lower (about 14% of a typical barrier) in 24, and that much higher in 11. Only 10 of the lower ones were converged saddles that lead to the products, and those were at most 0.5 eV lower.", "As a test of the program alone, VASP made r²SCAN+rVV10 single points on the same structures for 1099 steps of smaller fragments without spin. Its barriers differed from our DFT code's by a mean 0.004 eV (0.6% of their mean size), and by at most 0.03."], "outcome": "The top is a saddle that was converged on DFT's forces, with a negative curvature along its mode. DFT relaxations from its two sides gave the structures before and after it. Those could stop at 0.05 eV/Å, so either may be a shelf and no true minimum. It's the highest point of a path of several stages, not all of which DFT followed.", "top_above_the_reactants_eV": {"rev-vdW-DF2": 1.29, "r²SCAN+rVV10": 1.45, "optB88-vdW": 1.13, "RPBE": 1.04, "range": "0.41 eV, 33% of their mean size (0.32 eV without RPBE)"}, "reaction_energy_eV": {"rev-vdW-DF2": 0.87, "r²SCAN+rVV10": 1.03, "optB88-vdW": 0.73, "RPBE": 0.5, "range": "0.53 eV, 68% of their mean size (0.30 eV without RPBE)", "signs": "agree"}, "rates": {"about": "By transition-state theory, at kT/h over the highest in free energy of the top and the two sides, with no tunnelling, diffusion or count of equivalent paths. Where two fragments meet, a constant is per site, and is to be multiplied by both coverages. The adsorbate's atoms vibrate harmonically on a rigid slab, with imaginary modes and those under 50 cm⁻¹ raised to that, which understates the entropy of what is loosely bound.", "°C": [200, 300, 400], "forward": {"rev-vdW-DF2_zero_point_change_to_the_top_eV": -0.01, "rev-vdW-DF2_prefactor_over_the_top_at_300_°C_per_s": "7.1e+13", "log10_rate_constant_per_s": {"rev-vdW-DF2": [0.1, 2.5, 4.2], "r²SCAN+rVV10": [-1.6, 1.1, 3.0], "optB88-vdW": [1.8, 4.0, 5.5], "RPBE": [2.7, 4.7, 6.1], "range": [4.3, 3.6, 3.1], "range_without_RPBE": [3.4, 2.9, 2.5]}}, "backward": {"rev-vdW-DF2_zero_point_change_to_the_top_eV": -0.02, "rev-vdW-DF2_prefactor_over_the_top_at_300_°C_per_s": "2.1e+12", "log10_rate_constant_per_s": {"rev-vdW-DF2": [8.0, 8.7, 9.3], "r²SCAN+rVV10": [8.0, 8.8, 9.3], "optB88-vdW": [8.2, 9.0, 9.5], "RPBE": [6.6, 7.7, 8.4], "range": [1.6, 1.3, 1.1], "range_without_RPBE": [0.2, 0.3, 0.2]}}}, "in_rev-vdW-DF2": {"apart": {"Al(CH3)2Cl*": "Al to 3 Al and 1 Zr; C to 1 Al; Cl to 1 Al", "ZrCl4*": "Zr to 4 Al and 1 Zr; Cl to 1 Al (×4)", "Al(CH3)2Cl2*": "Cl to 1 Al (×2)", "ZrCl3*": "Zr to 4 Al and 1 Zr; Cl to 1 Al (×3)"}, "along_the_path": {"before": {"eV_against_the_top_on_the_structures_mesh": -0.54, "parting_Zr11–Cl14_Å": 2.58, "forming_Al1–Cl14_Å": 2.34, "bonded": "Cl to 1 Al (×4); Zr to 5 Al"}, "top": {"eV_against_the_top_on_the_structures_mesh": 0.0, "parting_Zr11–Cl14_Å": 3.28, "forming_Al1–Cl14_Å": 2.31, "bonded": "Cl to 1 Al (×4); Zr to 5 Al and 1 Zr"}, "after": {"eV_against_the_top_on_the_structures_mesh": -0.46, "parting_Zr11–Cl14_Å": 4.75, "forming_Al1–Cl14_Å": 2.31, "bonded": "Cl to 1 Al (×4); Zr to 5 Al"}}, "at_the_top": {"bonds_to_the_slab_Å": {"Cl10–Al(s)": [2.4], "Zr11–Al(s)": [2.84, 2.85, 3.05, 3.07, 3.3], "Zr11–Zr(s)": [3.84], "Cl12–Al(s)": [2.5], "Cl13–Al(s)": [2.38], "Cl15–Al(s)": [2.42]}, "own_bonds_Å": {"Al1–C2": 1.95, "Al1–C6": 1.96, "Al1–Cl10": 2.37, "Zr11–Cl12": 2.5, "Zr11–Cl13": 2.58, "Al1–Cl14": 2.31, "Zr11–Cl15": 2.56}, "bader_charge_e": -1.67, "bader_charges_e": {"Al1": 2.29, "C2": -0.71, "C6": -0.71, "Cl10": -0.87, "Zr11": 1.5, "Cl12": -0.74, "Cl13": -0.77, "Cl14": -0.84, "Cl15": -0.77}, "work_function_eV": {"clean": 4.21, "with_it": 4.58}, "d_band_centre_of_the_bonded_atoms_when_clean_eV": 1.24, "largest_move_of_a_slab_atom_Å": 0.26, "wavenumbers_cm-1": "64i 34 46 51 59 62 67 87 92 99 102 104 110 111 113 128 141 145 155 164 176 200 237 259 268 292 297 560 596 623 681 700 708 1161 1187 1385 1391 1402 1405 2904 2938 2976 3007 3008 3018", "structure_Å": "Al1 0.00 0.00 3.60; C2 0.47 -0.53 5.42; H3 0.65 0.36 6.04; H4 1.38 -1.14 5.45; H5 -0.34 -1.11 5.89; C6 -1.59 0.97 3.01; H7 -1.65 1.98 3.46; H8 -2.52 0.43 3.26; H9 -1.56 1.10 1.91; Cl10 -0.09 -2.08 2.47; Zr11 2.64 3.94 1.45; Cl12 0.27 4.22 2.20; Cl13 2.86 6.42 2.13; Cl14 1.86 0.99 2.66; Cl15 4.96 3.74 2.50; Al(s) -0.56 -2.32 0.13; Zr(s) 0.95 2.19 -1.53; Al(s) 2.86 4.27 -1.37; Al(s) 3.45 1.70 -0.10; Al(s) 5.40 3.72 0.13; Al(s) 2.29 6.80 -0.15; Al(s) 0.24 4.78 -0.24"}}, "run_times": ["a search for a fragment's poses with the learned potential PET-MAD (94 atoms): 1,311 s on 16 vCPUs (Intel Xeon).", "a search for a step's saddles with the learned potential PET-MAD (99 atoms): 2,346 s on 16 vCPUs (AMD EPYC).", "rev-vdW-DF2 search for a saddle and its ends in our DFT code, with the learned potential PET-MAD choosing the steps (99 atoms): 843 s on 16 vCPUs (AMD EPYC).", "rev-vdW-DF2 relaxation of a slab in our DFT code (84 atoms): 34 s on 16 vCPUs (Intel Xeon).", "rev-vdW-DF2 single point on a slab in our DFT code, with a search for lower electronic states, 3 runs (84 to 99 atoms): 20 to 343 s each on 16 vCPUs (AMD EPYC).", "r²SCAN+rVV10 single point on a slab in our DFT code, with a search for lower electronic states, 2 runs (84 to 99 atoms): 112 to 565 s each on 16 vCPUs (AMD EPYC, Intel Xeon).", "optB88-vdW single point on a slab in our DFT code, with a search for lower electronic states, 2 runs (84 to 99 atoms): 71 to 88 s each on 16 vCPUs (AMD EPYC).", "RPBE single point on a slab in our DFT code, with a search for lower electronic states, 2 runs (84 to 99 atoms): 30 to 53 s each on 16 vCPUs (AMD EPYC).", "searches for saddles and their ends with a learned potential, and not DFT (99 atoms): 34 s on one shared H100.", "rev-vdW-DF2 force constants of an adsorbate by finite differences in our DFT code, 3 runs (99 atoms): 426 to 878 s each on 16 vCPUs (AMD EPYC, Intel Xeon)."]}